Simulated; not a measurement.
{"formula": "BaMgIrO6", "space_group": "P312", "property": "effective masses", "method": {"name": "r²SCAN without spin–orbit coupling or phonons, as the bare bands' conductivity masses, averaged over each edge's carriers at 300 K", "program": "The DFT code and BoltzTraP2 26.3.1"}, "notes": ["A carrier's mass is the harmonic mean over directions.", "The distance to the next band is the least at one k-point, among the states within 0.1 eV of the edge.", "The masses are averaged over magnetic domains.", "The moments are held in their order, which a real crystal may have lost at 300 K. Another order, even of nearly the same energy, can halve or double a heavy mass.", "The remaining notes are on the crystal's structure and ground state.", "With spin–orbit coupling a gap in r²SCAN is usually too narrow, so it needn't be nearer the real one than the gap without.", "The magnetic orders were compared without spin–orbit coupling, which is strong on Ir, and can change which is lowest.", "r²SCAN can choose the wrong magnetic order, or give one to a crystal that really has none."], "caution": "Some of these results are doubtful; see the notes after them.", "structure": {"cell": {"a": 5.275, "c": 5.582}, "sites": [["Ba", "1a", 0, 0, 0], ["Mg", "1d", "1/3", "2/3", 0.5], ["Ir", "1f", "2/3", "1/3", 0.5], ["O", "6l", 0.4047, 0.0252, 0.6942]], "relaxed_in": "r²SCAN", "starting_structure": "a calculated one from the Alexandria database"}, "values": {"electron_mass_mₑ": 6.1, "electron_masses_by_direction_mₑ": {"in the ab plane": 7.0, "along c": 5.0}, "electron_density_of_states_mass_mₑ": 9.0, "effective_density_of_conduction_states_at_300_K_per_cm3": 6.8e+20, "distance_to_the_next_conduction_band_of_its_spin_eV": 0.07, "hole_mass_mₑ": 3.6, "hole_masses_by_direction_mₑ": {"in the ab plane": 3.2, "along c": 4.5}, "hole_density_of_states_mass_mₑ": 3.2, "effective_density_of_valence_states_at_300_K_per_cm3": 1.4e+20, "distance_to_the_next_valence_band_of_its_spin_eV": 0.73}, "ground_state": {"method": "r²SCAN", "program": "dft", "energy_above_hull_meV_per_atom": 162, "magnetic_order": "antiferromagnetic"}, "notes_on_the_results": {"notes": ["Spin–orbit coupling, which is left out, takes much of r²SCAN's gap, so the real masses may be far from these, and even several times lighter.", "The gap of these bands, 0.15 eV, is well under HSE06's, 1.14, but HSE06 can overstate the gaps of such compounds, so either may be the nearer.", "The real crystal may be a metal, without these band edges.", "The magnetic cell is twice as large as the crystal's primitive cell. That folds the bands, so the next band can be the same one, brought from another wavevector.", "The remaining notes are on the crystal's structure and ground state.", "Without a U, the gap in r²SCAN of a compound with moments on an open d shell can be several times too narrow."], "on_the_method": {"known_error": "We have no test on magnets or on bands as narrow as its electrons' and holes', whose masses depend strongly on the functional, and whose real carriers often hop as small polarons."}}, "run_times": {"this_property": ["r²SCAN single point with band energies, 4 runs (18 atoms, 500 k-points, spin-polarised): from 54 s (bands at 72 k-points) to 2.1 min (bands at 320 k-points) on 16 vCPUs (AMD EPYC), summing to 5.3 min.", "BoltzTraP2, band interpolation and Boltzmann transport (18 atoms, 10 bands, 328 irreducible k-points): 6 s on 4 vCPUs (AMD EPYC).", "Together these used 85 vCPU-minutes."]}}